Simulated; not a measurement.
{"formula": "Sc3Se", "space_group": "Cmcm", "property": "phonon-limited electrical resistivity", "method": {"name": "An attempt at harmonic phonons and their coupling to each spin's electrons by linear response in PBEsol, without spin–orbit coupling", "program": "dft", "known_error": "It leaves out magnons and disorder of the spins, and in our tests it gave 0.24 to 0.79 times the measured resistivities of seven magnets that are ordered at 300 K, and Fe's current a polarisation of 21%, against 77% measured in a film (arXiv:2412.20531)."}, "notes": ["It's in PBEsol since we don't run r²SCAN's linear response on magnets.", "The remaining notes are on the crystal's structure and ground state.", "r²SCAN can give a metal moments that are too large, or that the real one lacks, and can choose the wrong order."], "caution": "The crystal's structure or ground state is in some doubt; see the notes after the results.", "structure": {"cell": {"a": 3.63, "b": 10.995, "c": 8.538}, "sites": [["Sc", "4c", 0, 0.0649, 0.25], ["Sc", "8f", 0, 0.362, 0.0441], ["Se", "4c", 0, 0.7623, 0.25]], "relaxed_in": "r²SCAN", "starting_structure": "a calculated one from the Alexandria database"}, "values": {"resistivity_300K_microohm_cm": null}, "ground_state": {"method": "r²SCAN", "program": "dft", "energy_above_hull_meV_per_atom": 25, "magnetic_order": "antiferromagnetic", "kind_of_order_is_decided_in_this_method": false}, "notes_on_the_results": {"notes": ["No value is given. PBEsol loses its moments, so the response would be of another state than the ground state's. Either state may be the real one.", "The remaining notes are on the crystal's structure and ground state.", "The magnetic order is undecided, since the lowest states are too close to rank with confidence."]}, "run_times": {"this_property": ["PBEsol single point, 3 runs (8 atoms): from 7 s (81 k-points, spin-polarised) to 68 s (576 k-points, spin-polarised) on 4 vCPUs, summing to 99 s.", "PBEsol relaxation (8 atoms, 240 k-points, spin-polarised, 6 steps): 21 s on 16 vCPUs (Intel Xeon).", "Together these used 12 vCPU-minutes."]}}